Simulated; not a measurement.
{"formula": "C12H18Br4", "space_group": "Cc", "property": "point defect", "of": {"defect": "C vacancy", "site": ["C", "4a", 0.1967, 0.1051, 0.2447]}, "method": {"name": "r²SCAN+rVV10 supercell at one k-point, searched from several starting structures in PBEsol, corrected for its size, and set against HSE06's band edges", "program": "VASP 6.6.1, with our DFT code for the band edges and the permittivity, and pydefect 0.10.1 for the correction"}, "notes": ["Only the nearest neighbours are listed, so longer bonds may be left out.", "The remaining notes are on the crystal's structure and ground state.", "In a crystal of molecules, the gap in r²SCAN+rVV10 was typically 35 to 45% narrower than by G₀W₀ in our tests."], "caution": "Some of these results are doubtful; see the notes after them.", "structure": {"cell": {"a": 6.545, "b": 31.113, "c": 7.548, "beta": 108.2}, "sites": [["C", "4a", 0, 0.0491, 0], ["C", "4a", 0.0085, 0.0815, 0.685], ["C", "4a", 0.1967, 0.1051, 0.2447], ["C", "4a", 0.2086, 0.1086, 0.7373], ["C", "4a", 0.2106, 0.0658, 0.1306], ["C", "4a", 0.2081, 0.1514, 0.7276], ["C", "4a", 0.3346, 0.1904, 0.0943], ["C", "4a", 0.3914, 0.2121, 0.9366], ["C", "4a", 0.3915, 0.4221, 0.3332], ["C", "4a", 0.4026, 0.1796, 0.7861], ["C", "4a", 0.4097, 0.1286, 0.3313], ["C", "4a", 0.4786, 0.1535, 0.1872], ["H", "4a", 0.0342, 0.3948, 0.899], ["H", "4a", 0.021, 0.017, 0.9513], ["H", "4a", 0.0443, 0.2709, 0.4905], ["H", "4a", 0.0487, 0.34, 0.3345], ["H", "4a", 0.0436, 0.0492, 0.6457], ["H", "4a", 0.0539, 0.1681, 0.6786], ["H", "4a", 0.0766, 0.1268, 0.1556], ["H", "4a", 0.1312, 0.0956, 0.3552], ["H", "4a", 0.1702, 0.1782, 0.043], ["H", "4a", 0.2333, 0.4362, 0.2646], ["H", "4a", 0.2682, 0.2361, 0.8747], ["H", "4a", 0.3184, 0.0707, 0.0474], ["H", "4a", 0.3629, 0.0918, 0.784], ["H", "4a", 0.3642, 0.3899, 0.3804], ["H", "4a", 0.3941, 0.1505, 0.4391], ["H", "4a", 0.3921, 0.4044, 0.0615], ["H", "4a", 0.4161, 0.1984, 0.6675], ["H", "4a", 0.4901, 0.132, 0.0766], ["Br", "4a", 0.2785, 0.3263, 0.7948], ["Br", "4a", 0.2901, 0.46, 0.6397], ["Br", "4a", 0.3119, 0.2344, 0.2777], ["Br", "4a", 0.3645, 0.02, 0.3069]], "relaxed_in": "r²SCAN+rVV10", "starting_structure": "a measured one from the Crystallography Open Database"}, "values": {"stable_charges": null, "transition_levels": null, "formation_energy_with_fermi_level_at_valence_band_top_eV": null, "formation_energy_with_fermi_level_in_mid_gap_eV": null}, "ground_state": {"method": "r²SCAN+rVV10", "program": "our DFT code", "energy_above_hull_meV_per_atom": 88, "magnetic_order": "none"}, "notes_on_the_results": {"notes": ["Charges from +2 to −2 were calculated, in a supercell of 204 atoms whose images lie 11.4 Å apart. There, at one mean-value k-point, away from Γ, VASP relaxed 16 defect structures with PBEsol, and then, with r²SCAN+rVV10, the best at each charge that the defect held. A relaxation stops, often at its first step in the second functional, once it is predicted to gain under 4 meV more in the first or 8 meV in the second, and that gain is counted. One that runs out of steps may have up to 50 meV left. The size correction (after Kumagai and Oba) uses a static permittivity of 2.9 to 3.2 by axis. Of two sites it is on the one that is lowest at a charge of 0, by 0.16 eV in PBEsol. Its other charges were started only there, and on another site its levels may differ. Of the twelve sites that C has, only three were calculated.", "The band edges are HSE06's, by our DFT code, 5.4 eV apart. Aligned by the mean electrostatic potential, HSE06's valence-band top lies 0.48 eV below r²SCAN+rVV10's, and its conduction-band bottom 0.47 eV above r²SCAN+rVV10's, whose gap is 4.41 eV with the supercell's settings. Unless it is said below, a deep level stays put while those edges move, so its depth changes by that edge's shift.", "The defect's levels aren't settled, since at a charge of −2 the whole cell rearranged.", "The study goes on without counting those runs of the defect, so none of the numbers below is settled. That leaves no calculated state at a charge of −2, though one there may be stable. It may lie far lower, so any formation energy below may be far too high, and any charge beyond those that were calculated is a guess. As the Fermi level rises through the gap, the defect's charge goes from 0 to −1. (0/−1) lies 3.90 eV above the valence-band top and 1.46 eV below the conduction-band bottom.", "At a charge of 0, one H atom nearby moves 1.8 Å, into the empty site, and then has 1 C at 1.10 Å, while 2 other H atoms move 1.1 to 1.2 Å, and 4 atoms have between them formed 2 C–H bonds of 1.10 Å. At a charge of −1, with one unpaired electron and 83% of the atoms' spin on one C and one Br, one H atom nearby moves 2.0 Å, into the empty site, and then has 1 C at 1.10 Å, while 2 other H atoms move 1.4 to 1.5 Å, and 4 atoms have between them formed 2 C–H bonds of 1.09 Å.", "Formation energy, not settled: −0.16 eV with the Fermi level in mid-gap (−0.16 eV at the valence-band top and −1.62 eV at the conduction-band bottom), with a chemical potential, counted from the element at 0 K, of 0.00 eV for C, in equilibrium with elemental C and solid HBr from the Materials Project. By these energies the crystal can't form from Br₂ and H₂ at 1000 K and 1 bar (−1.08 eV for Br and −0.71 eV for H), so, of the growths that its competing phases allow, the one that needs the least of those gases is taken, whether or not it is the best. Where the energy is below zero, the defect would form until it had moved the Fermi level. These energies put the crystal 88 meV per atom above its competing phases of other formulas, so it is taken as level with them, which narrows the chemical potentials' range or fixes them.", "At a charge of −1 the defect can capture a hole from the valence-band top, which frees 3.90 eV. Its luminescence isn't settled, since its levels aren't, so these numbers are only for information. The atoms then rearrange, by 15.7 amu^½ Å in mass-weighted distance, and give 2.40 eV to phonons, so the emission peaks at 1.50 eV. Of that relaxation, 0.02 eV is the correction for the cell's size, mostly for the ions' polarisation beyond it. The motion and its forces are only those within the cell. An atom moves by 1.5 Å or more, so that distance is too long if a like site lies nearer. By the forces that set off that motion, the phonons' mean energy is 34 meV, and so the Huang–Rhys factor is 70. That makes the band 0.68 eV wide at half its height in the cold, and 0.89 eV at 300 K. The two states' parabolas cross 0.23 eV up, which is the classical barrier to capture without light. Any error in HSE06's gap passes into these energies.", "At a charge of −2 at least one starting structure didn't settle, or rearranged the whole cell, and is left out. It didn't settle on every site, so a lower one may have been missed.", "These further numbers aren't settled. A state at a charge of −2 isn't counted, since the whole cell rearranged. If it is counted, then by r²SCAN+rVV10's own states, at +2, +1, 0, −1 and −2, (0/−2) lies 1.69 eV below the conduction-band bottom."], "on_the_method": {"known_error": "This sort of defect wasn't checked systematically, but donors' levels deeper than 0.1 eV were 0.4 eV from measured ones on average, and anion vacancies' 0.6 eV; formation energies were 0.5 eV off for Schottky and Frenkel pairs, nearly all in halides, and a like calculation of neutral oxygen vacancies was 0.8 eV off."}}, "run_times": {"this_property": ["Our DFT code, r²SCAN single point, 2 runs (68 atoms): 12 s (15 k-points) and 27 s (60 k-points) on 16 vCPUs (AMD EPYC).", "Our DFT code, r²SCAN single point with band energies, 3 runs (68 atoms): from 17 s (15 k-points, bands at 13 k-points) to 29 s (15 k-points, bands at 35 k-points) on 16 vCPUs (AMD EPYC), summing to 65 s.", "Our DFT code, HSE06 single point with band energies (68 atoms, 9 k-points, bands at 2 k-points): 2.0 min on 32 vCPUs (AMD EPYC).", "Our DFT code, r²SCAN DFPT Γ-point phonons, permittivity and Born charges with their ground state (68 atoms, 15 k-points, further k-points of its own for the field's response): 5.5 min on 16 vCPUs (AMD EPYC).", "pydefect, finite-size charge corrections, 21 runs: 2 to 4 s each on 4 vCPUs (AMD EPYC), summing to 63 s.", "Its runs, timed or not, include those on the perfect crystal, and any on an element, but not those behind its hull of competing phases."]}}